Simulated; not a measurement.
{"material": "Sr on AlN(0001)", "family": "contacts to nitride semiconductors", "design": {"semiconductor": "AlN", "face": "(0001)", "contact": "Sr"}, "name": "Sr on AlN(0001)", "semiconductor": "AlN", "semiconductor_face": "(0001)", "contact": "Sr", "contact_structure": "fcc", "contact_space_group": "Fm-3m", "spin": "none, so any magnetic order is left out", "terminating_element": null, "segregated_element": null, "method": "Periodic cells of alternating semiconductor and contact, each with two interfaces and its own orientation of the contact, which takes the strain. The learned potential PET-MAD chose each cell's endings and arrangement. Our DFT code then relaxed all but the semiconductor's middle in r²SCAN (PAW, 480 eV). A barrier joins r²SCAN's Fermi level to the bulk's HSE06 band edges through the electrostatic potential in that middle, with spin–orbit coupling in the valence edge. It is the named face's, and the interface energy is the mean of that face's and the opposite one's. The interface energy is against the bulk semiconductor and the strained contact, whose strain energy is the learned potential's, at the chemical potentials given, which are in the middle of any range that is left free, and against the pure element for any added atoms. That with no reservoir has each cell at the potentials that favour it least, of those that the two crystals allow. A relaxation has settled once its forces are under 0.12 eV/Å and the next step promises under 0.03 eV, or once they are under 0.35 eV/Å and two steps have gained under 0.03 eV.", "check_against_measurements": {"summary": "This method failed its comparison with measurements on such contacts. Against published electron barriers of 13 contacts on GaN and AlN, it was 1.16 eV off (root mean square), though studies of n-type and p-type layers differ by more than that among themselves. Within one study, the difference between two contacts was 1.00 eV off, which is worse than the 0.42 eV of predicting none. AlGaN₂, BN, most compounds and interface energies are unchecked. That comparison came before the search was made to favour stoichiometric faces, and a rerun of most of its cases was still worse than predicting none. The calculated gaps of GaN and AlN are 3.15 and 5.61 eV, against a measured 3.43 (Liu et al., MRS Proceedings) and 6.02 (Physical Review B 82, 075208, 2010). So these values are this method's, and aren't known to be a real contact's.", "properties": {}}, "notes": ["with one cell, the barrier is that of the arrangement found, and another search could give a different one", "on this polar face the barrier is rough, as the potential's slope in the semiconductor's middle is followed in a straight line to the face", "every interface is clean and at 0 K; the search lets the outer 3 to 4 Å of each crystal mix, which for a reactive metal can take up most or all of the contact, as that may be only 11 Å thick", "the search is short and can miss the lowest arrangement, and the barriers have no image lowering or band bending", "the k-mesh is shifted to leave out the zone's centre, so states at a band's very edge aren't sampled; a negative barrier means that the Fermi level lies in the band, and its size is rough", "VASP supplied the band edges' small steps from the k-mesh to the true extrema, and the spin–orbit shift", "in choosing the cells, any more or less N than a stoichiometric face has was priced at whichever end of the semiconductor's range of chemical potentials favours it least", "the search could add or remove outer atoms, so the element that meets the contact needn't be the one that usually ends this face"], "electron_barrier_eV": 1.84, "hole_barrier_eV": 3.77, "hse06_band_gap_eV": 5.61, "interface_energy_J_per_m2": 1.24, "interface_energy_with_no_reservoir_J_per_m2": 1.24, "values_are": "means over the cells", "cells_without_a_result": 0, "barrier_standard_error_eV": 0.27, "barrier_standard_error_is": "from the 0.27 eV by which such a contact's cells usually scatter", "chemical_potentials_against_the_elements_eV": {"Al": -1.63, "N": -1.63, "Sr": 0.0}, "cells": [{"contact_face": "(111)", "contact_strains_percent": [-4.8, -4.8], "area_angstrom2": 58.5, "formula": "Al63N63Sr20", "electron_barrier_eV": 1.84, "hole_barrier_eV": 3.77, "interface_energy_J_per_m2": 1.24, "rough_electron_barrier_at_the_opposite_face_eV": 3.53, "k_mesh": [4, 4, 1], "largest_force_eV_per_angstrom": 0.116, "relaxation_settled": true, "thickest_mixed_layer_angstrom": 0.0, "contact_atoms": 20, "contact_atoms_over_3.6_angstrom_from_the_semiconductors": 12, "structure_from_the_learned_potential": {"lattice_angstrom": [[-1.553, 8.069, 0.0], [-6.212, -5.38, 0.0], [1.603, 1.774, 39.973]], "species": ["Sr", "Sr", "Sr", "Sr", "N", "N", "N", "N", "N", "N", "N", "Al", "Al", "Al", "Al", "Al", "Al", "Al", "N", "N", "N", "N", "N", "N", "N", "Al", "Al", "Al", "Al", "Al", "Al", "Al", "N", "N", "N", "N", "N", "N", "N", "Al", "Al", "Al", "Al", "Al", "Al", "Al", "N", "N", "N", "N", "N", "N", "N", "Al", "Al", "Al", "Al", "Al", "Al", "Al", "N", "N", "N", "N", "N", "N", "N", "Al", "Al", "Al", "Al", "Al", "Al", "Al", "N", "N", "N", "N", "N", "N", "N", "Al", "Al", "Al", "Al", "Al", "Al", "Al", "N", "N", "N", "N", "N", "N", "N", "Al", "Al", "Al", "Al", "Al", "Al", "Al", "N", "N", "N", "N", "N", "N", "N", "Al", "Al", "Al", "Al", "Al", "Al", "Al", "Al", "N", "N", "N", "N", "N", "N", "N", "Al", "Al", "Al", "Al", "Al", "Al", "Sr", "Sr", "Sr", "Sr", "Sr", "Sr", "Sr", "Sr", "Sr", "Sr", "Sr", "Sr", "Sr", "Sr", "Sr", "Sr"], "cartesian_positions_angstrom": [[-3.104, 1.792, -12.308], [-6.404, -1.326, -12.219], [-2.612, -1.862, -12.215], [-6.518, 3.19, -12.217], [-4.66, -2.693, -10.49], [-4.662, 2.649, -10.352], [-3.072, 0.014, -10.351], [-1.588, 2.708, -10.351], [-6.224, -0.041, -10.226], [-7.728, 2.698, -10.225], [-3.134, 5.404, -10.225], [-4.623, -0.889, -9.697], [-6.24, -3.562, -9.698], [-4.668, 4.444, -9.697], [-6.198, 1.731, -9.633], [-1.508, -0.857, -9.632], [-1.613, 4.497, -9.633], [-3.108, 1.789, -9.577], [-4.639, -0.91, -7.792], [-4.68, 4.47, -7.791], [-6.211, -3.564, -7.792], [-6.2, 1.786, -7.743], [-1.552, -0.883, -7.742], [-1.564, 4.475, -7.742], [-3.105, 1.792, -7.725], [-6.206, -0.014, -7.186], [-3.121, 5.38, -7.186], [-6.203, -5.368, -7.185], [-4.659, -2.69, -7.176], [-1.544, 2.694, -7.152], [-3.106, -0.012, -7.152], [-4.668, 2.693, -7.151], [-4.659, -2.691, -5.278], [-6.21, -0.007, -5.282], [-3.11, -0.002, -5.265], [-4.657, 2.694, -5.264], [0.004, 0.004, -5.281], [-1.55, 2.685, -5.265], [-3.112, 5.379, -5.283], [-6.209, -3.589, -4.676], [-1.556, 4.484, -4.684], [-4.662, -0.899, -4.676], [-6.212, 1.789, -4.684], [-1.55, -0.897, -4.684], [-3.106, 1.792, -4.675], [-4.658, 4.486, -4.676], [-6.212, -3.586, -2.781], [-1.553, 4.483, -2.781], [-4.659, -0.897, -2.781], [-6.212, 1.793, -2.781], [-1.553, -0.897, -2.781], [-3.106, 1.793, -2.781], [-4.659, 4.483, -2.781], [-4.659, -2.69, -2.193], [-6.212, 0.0, -2.193], [-3.106, 0.0, -2.193], [-4.659, 2.69, -2.193], [0.0, 0.0, -2.193], [-1.553, 2.69, -2.193], [-3.106, 5.38, -2.193], [-4.659, -2.69, -0.294], [-6.212, 0.0, -0.294], [-3.106, 0.0, -0.294], [-4.659, 2.69, -0.294], [0.0, 0.0, -0.294], [-1.553, 2.69, -0.294], [-3.106, 5.38, -0.294], [-6.212, -3.586, 0.294], [-1.553, 4.483, 0.294], [-4.659, -0.897, 0.294], [-6.212, 1.793, 0.294], [-1.553, -0.897, 0.294], [-3.106, 1.793, 0.294], [-4.659, 4.483, 0.294], [-6.212, -3.586, 2.193], [-1.553, 4.483, 2.193], [-4.659, -0.897, 2.193], [-6.212, 1.793, 2.193], [-1.553, -0.897, 2.193], [-3.106, 1.793, 2.193], [-4.659, 4.483, 2.193], [-4.659, -2.69, 2.781], [-6.212, 0.0, 2.781], [-3.106, 0.0, 2.781], [-4.659, 2.69, 2.781], [0.0, 0.0, 2.781], [-1.553, 2.69, 2.781], [-3.106, 5.38, 2.781], [-4.664, -2.693, 4.726], [-6.211, 0.004, 4.679], [-3.111, -0.001, 4.68], [-4.655, 2.687, 4.679], [0.001, 0.005, 4.727], [-1.548, 2.688, 4.724], [-3.106, 5.379, 4.68], [-6.213, -3.585, 5.28], [-1.55, 4.502, 5.249], [-4.662, -0.879, 5.254], [-6.193, 1.786, 5.253], [-1.573, -0.904, 5.249], [-3.119, 1.782, 5.254], [-4.644, 4.47, 5.249], [-1.549, 4.52, 7.157], [-1.586, -0.912, 7.158], [-4.631, 4.464, 7.158], [-4.656, -0.863, 7.164], [-3.133, 1.779, 7.164], [-6.183, 1.774, 7.163], [-6.211, -3.585, 7.319], [-1.553, 7.953, 7.657], [-1.655, 2.752, 7.668], [-4.558, -2.629, 7.667], [-3.105, 5.378, 7.763], [-4.659, 2.686, 7.78], [-3.11, 0.005, 7.784], [-6.207, 0.0, 7.787], [-6.216, -3.587, 9.384], [-7.75, 2.675, 9.588], [-1.574, 2.686, 9.597], [-4.659, -2.672, 9.597], [-3.106, 5.375, 9.662], [-4.624, 2.707, 9.703], [-6.241, 0.019, 9.706], [-3.108, -0.038, 9.707], [-1.501, -0.909, 10.292], [-4.681, 4.532, 10.313], [-6.197, 1.842, 10.31], [-3.07, 1.754, 10.334], [-1.586, 4.443, 10.338], [-4.712, -0.91, 10.35], [-6.188, -3.55, 12.59], [-3.065, -0.843, 13.26], [-6.919, 0.438, 13.262], [-3.877, 3.16, 13.27], [-3.871, -3.1, 16.79], [-0.737, -0.394, 16.79], [-4.628, 0.938, 16.896], [-1.51, 3.606, 16.794], [-6.182, 2.716, 20.372], [-3.073, 5.391, 20.342], [-5.409, -1.327, 20.359], [-2.287, 1.36, 20.368], [-6.966, 0.465, 23.89], [-3.825, 3.112, 23.897], [-6.138, -3.561, 23.899], [-3.055, -0.894, 23.865]]}, "structure_relaxed_in_r2scan": {"lattice_angstrom": [[-1.553, 8.069, 0.0], [-6.212, -5.38, 0.0], [1.575, 1.799, 40.096]], "species": ["Sr", "Sr", "Sr", "Sr", "N", "N", "N", "N", "N", "N", "N", "Al", "Al", "Al", "Al", "Al", "Al", "Al", "N", "N", "N", "N", "N", "N", "N", "Al", "Al", "Al", "Al", "Al", "Al", "Al", "N", "N", "N", "N", "N", "N", "N", "Al", "Al", "Al", "Al", "Al", "Al", "Al", "N", "N", "N", "N", "N", "N", "N", "Al", "Al", "Al", "Al", "Al", "Al", "Al", "N", "N", "N", "N", "N", "N", "N", "Al", "Al", "Al", "Al", "Al", "Al", "Al", "N", "N", "N", "N", "N", "N", "N", "Al", "Al", "Al", "Al", "Al", "Al", "Al", "N", "N", "N", "N", "N", "N", "N", "Al", "Al", "Al", "Al", "Al", "Al", "Al", "N", "N", "N", "N", "N", "N", "N", "Al", "Al", "Al", "Al", "Al", "Al", "Al", "Al", "N", "N", "N", "N", "N", "N", "N", "Al", "Al", "Al", "Al", "Al", "Al", "Sr", "Sr", "Sr", "Sr", "Sr", "Sr", "Sr", "Sr", "Sr", "Sr", "Sr", "Sr", "Sr", "Sr", "Sr", "Sr"], "cartesian_positions_angstrom": [[-3.107, 1.796, -12.337], [-6.4, -1.305, -12.242], [-2.592, -1.875, -12.239], [-6.538, 3.184, -12.241], [-4.659, -2.69, -10.448], [-4.661, 2.652, -10.323], [-3.073, 0.017, -10.323], [-1.585, 2.71, -10.323], [-6.223, -0.035, -10.198], [-7.73, 2.698, -10.199], [-3.132, 5.405, -10.197], [-4.624, -0.889, -9.696], [-6.237, -3.56, -9.697], [-4.67, 4.448, -9.696], [-6.198, 1.738, -9.634], [-1.514, -0.857, -9.633], [-1.608, 4.497, -9.633], [-3.107, 1.793, -9.585], [-4.64, -0.909, -7.773], [-4.679, 4.472, -7.772], [-6.211, -3.564, -7.773], [-6.2, 1.786, -7.728], [-1.553, -0.882, -7.728], [-1.566, 4.476, -7.728], [-3.106, 1.793, -7.717], [-6.207, -0.014, -7.191], [-3.121, 5.382, -7.191], [-6.202, -5.368, -7.191], [-4.659, -2.69, -7.177], [-1.546, 2.694, -7.158], [-3.106, -0.009, -7.158], [-4.667, 2.694, -7.158], [-4.659, -2.69, -5.268], [-6.209, -0.005, -5.272], [-3.11, -0.0, -5.256], [-4.657, 2.693, -5.257], [0.003, 0.005, -5.272], [-1.551, 2.686, -5.256], [-3.112, 5.379, -5.271], [-6.209, -3.588, -4.684], [-1.555, 4.485, -4.694], [-4.662, -0.898, -4.684], [-6.213, 1.791, -4.694], [-1.55, -0.896, -4.694], [-3.106, 1.793, -4.684], [-4.659, 4.486, -4.684], [-6.212, -3.586, -2.781], [-1.553, 4.483, -2.781], [-4.659, -0.897, -2.781], [-6.212, 1.793, -2.781], [-1.553, -0.897, -2.781], [-3.106, 1.793, -2.781], [-4.659, 4.483, -2.781], [-4.659, -2.69, -2.193], [-6.212, 0.0, -2.193], [-3.106, 0.0, -2.193], [-4.659, 2.69, -2.193], [0.0, 0.0, -2.193], [-1.553, 2.69, -2.193], [-3.106, 5.38, -2.193], [-4.659, -2.69, -0.294], [-6.212, 0.0, -0.294], [-3.106, 0.0, -0.294], [-4.659, 2.69, -0.294], [0.0, 0.0, -0.294], [-1.553, 2.69, -0.294], [-3.106, 5.38, -0.294], [-6.212, -3.586, 0.294], [-1.553, 4.483, 0.294], [-4.659, -0.897, 0.294], [-6.212, 1.793, 0.294], [-1.553, -0.897, 0.294], [-3.106, 1.793, 0.294], [-4.659, 4.483, 0.294], [-6.212, -3.586, 2.193], [-1.553, 4.483, 2.193], [-4.659, -0.897, 2.193], [-6.212, 1.793, 2.193], [-1.553, -0.897, 2.193], [-3.106, 1.793, 2.193], [-4.659, 4.483, 2.193], [-4.659, -2.69, 2.781], [-6.212, 0.0, 2.781], [-3.106, 0.0, 2.781], [-4.659, 2.69, 2.781], [0.0, 0.0, 2.781], [-1.553, 2.69, 2.781], [-3.106, 5.38, 2.781], [-4.664, -2.691, 4.708], [-6.211, 0.003, 4.67], [-3.108, -0.0, 4.67], [-4.656, 2.689, 4.67], [0.001, 0.006, 4.708], [-1.548, 2.687, 4.707], [-3.105, 5.38, 4.669], [-6.211, -3.585, 5.296], [-1.55, 4.5, 5.257], [-4.661, -0.88, 5.262], [-6.196, 1.788, 5.262], [-1.567, -0.902, 5.256], [-3.118, 1.784, 5.261], [-4.646, 4.474, 5.257], [-1.55, 4.514, 7.147], [-1.578, -0.909, 7.147], [-4.634, 4.469, 7.147], [-4.657, -0.863, 7.154], [-3.132, 1.781, 7.152], [-6.183, 1.778, 7.153], [-6.211, -3.585, 7.29], [-1.548, 7.96, 7.689], [-1.649, 2.744, 7.692], [-4.564, -2.63, 7.692], [-3.104, 5.38, 7.781], [-4.656, 2.69, 7.807], [-3.106, 0.003, 7.805], [-6.21, 0.004, 7.81], [-6.211, -3.586, 9.442], [-7.737, 2.675, 9.585], [-1.576, 2.678, 9.588], [-4.66, -2.657, 9.589], [-3.103, 5.379, 9.66], [-4.61, 2.714, 9.703], [-6.249, 0.031, 9.708], [-3.105, -0.045, 9.701], [-1.488, -0.904, 10.337], [-4.684, 4.542, 10.341], [-6.175, 1.858, 10.379], [-3.068, 1.739, 10.379], [-1.585, 4.434, 10.35], [-4.716, -0.894, 10.378], [-6.176, -3.555, 12.684], [-3.059, -0.808, 13.333], [-6.918, 0.412, 13.331], [-3.909, 3.161, 13.325], [-3.845, -3.108, 16.921], [-0.735, -0.381, 16.937], [-4.642, 0.926, 16.995], [-1.529, 3.586, 16.936], [-6.161, 2.707, 20.47], [-3.107, 5.383, 20.454], [-5.444, -1.346, 20.467], [-2.258, 1.33, 20.522], [-7.016, 0.466, 23.96], [-3.846, 3.031, 24.058], [-6.153, -3.54, 24.067], [-3.099, -0.967, 23.991]]}}], "run_times": ["structure search with the learned potential PET-MAD (146 atoms): 617 s on 16 vCPUs (AMD EPYC).", "r²SCAN relaxation in our DFT code (146 atoms): 201 s on 16 vCPUs (AMD EPYC).", "r²SCAN single point in our DFT code (146 atoms): 251 s on 16 vCPUs (AMD EPYC)."]}